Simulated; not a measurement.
{"formula": "Ti7SiN8", "space_group": "Fm-3m", "property": "Bader charges", "method": {"name": "r²SCAN, with Bader's analysis of the density", "program": "our DFT code", "known_error": "In our tests on over 100 crystals, our DFT code's and VASP's mean charges of an element differed by 0.01 e in the median, and by about 0.3 e at most, in perchlorates, where our DFT code's match a calculation with all the electrons."}, "notes": ["Sites are numbered by element in the order of the structure's list, and are given only where an element's atoms differ by 0.05 e or more.", "A Bader charge is not an oxidation state: in a salt it's usually smaller, and in an alloy it also counts how the atoms share the space.", "Our own script averages the atoms' charges, and gives any maximum of the density on a bond between two like atoms of a non-metal or metalloid to those atoms.", "Electrons between the atoms, as in an electride, count as an atom's unless the density has a maximum there."], "values": {"mean_charges_e": {"Ti": 1.79, "Si": 3.1, "N": -1.95}, "charges_of_unlike_sites_e": {"Ti1": 1.54, "Ti2": 1.83, "N1": -1.84, "N2": -1.99}, "mean_basin_volumes_Å3": {"Ti": 7.9, "Si": 3.2, "N": 11.3}}, "structure": {"cell": {"a": 8.403}, "sites": [["Ti", "4a", 0, 0, 0], ["Ti", "24d", 0, 0.25, 0.25], ["Si", "4b", 0.5, 0.5, 0.5], ["N", "8c", 0.25, 0.25, 0.25], ["N", "24e", 0.2688, 0, 0]], "relaxed_in": "r²SCAN", "starting_structure": "an ordered model of a disordered alloy, made by putting other elements into a structure from the Materials Project or the Crystallography Open Database and relaxing it with the learned potential PET-OMat"}, "ground_state": {"method": "r²SCAN", "program": "our DFT code", "energy_above_hull_meV_per_atom": 175, "magnetic_order": "none"}, "run_times": {"this_property": ["Our DFT code, r²SCAN single point with Bader charges (16 atoms, 11×11×11 k-mesh): 40 s on 4 vCPUs (AMD EPYC)."]}}